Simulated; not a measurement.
{"fragment": "CH3C(O)NCH", "formula": "C3H4NO", "face": "Ni(111)", "about": "Part of a network of reactions for the thermal atomic layer deposition of Ni on itself. The slab was cut from the crystal at rev-vdW-DF2's lattice (a = 3.497 Å), and is 6.1 Å thick, with its lowest 50% of atoms held. It's a magnet in rev-vdW-DF2, with up to 0.7 μB on an atom, and the learned potentials that proposed its structures take no spin. In rev-vdW-DF2's tests of this slab with Cl, CO and an adatom, a finer k-mesh than the energies' moved an energy of adsorption by up to 0.01 eV (0.8%), a wider cell (where the site was the same) by 0.007 eV (0.4%), and more held layers by 0.01 eV (0.6%), where the percentages are of those energies' mean size. r²SCAN+rVV10 makes the clean slab a stronger magnet than rev-vdW-DF2 does (0.81 μB an atom against 0.65), and can stand apart on it: counted from CH₄ and H₂, it puts a C atom 0.48 eV higher, against at most 0.13 on the pure metals without spin.", "method": "Plane-wave PAW DFT. rev-vdW-DF2 made the structures and vibrations, from starts that learned potentials proposed, and r²SCAN+rVV10, optB88-vdW and RPBE are single points on those structures. optB88-vdW is close kin to rev-vdW-DF2, so their agreement shows little, and RPBE has no dispersion, so it binds large fragments too weakly. A star marks what is adsorbed. Each fragment is alone in its cell on a clean face, where a film that grows is crowded and rough. Energies are electronic, with no zero-point energy unless they say so. The slab is Ni64, with its lowest 32 atoms held, in a cell of 0.85 nm² by 25 Å, with a dipole correction. Its k-mesh is 2×2 shifted for structures and 3×3 shifted for energies, which are extrapolated from a Gaussian smearing of 0.2 eV. Each energy had a search for lower electronic states. rev-vdW-DF2's also tested for a magnet, and the other methods have spin only where it found one. Free molecules and solids were relaxed in rev-vdW-DF2 too, in cells and meshes of their own, and each method has one cutoff for them and the slab. Atoms count as bonded within 1.22 times the sum of their covalent radii plus 0.1 Å, and hollows of different stacking aren't told apart. Wavenumbers are with the slab held still, so by the reduced mass the stretch of a bond to one of its atoms is too low, by up to about half where that atom is much the lighter.", "search": "The learned potential PET-MAD relaxed 112 starts, which were made by docking it at random sites. It then tried 96 changes to the lowest. Another learned potential relaxed 144 more starts. DFT relaxed 5 of the proposed structures.", "known_errors": ["Against 9 binding energies of H, O and small molecules on Ru, Rh and Ir, derived from measurements, the mean absolute error was 0.33 eV (29% of the mean size) in rev-vdW-DF2, 0.49 (43%) in r²SCAN+rVV10, 0.33 (29%) in optB88-vdW and 0.29 (25%) in RPBE. In rev-vdW-DF2, all of them were too strong. RPBE's error is mostly that of NH₃ and two alkanes, which it binds too weakly or not at all. In rev-vdW-DF2, 7 differences between them of over 0.2 eV (0.61 on average) were 25% off, and 100% had the right sign. So rev-vdW-DF2 missed our pass mark (0.2 eV and 25%, with differences under 50% off and 85% right in sign). Trends between faces are barely tested. No measured case had a halogen, a precursor or a large ligand, or was on Mo or a compound.", "A random 75 early fragments were searched again, about three times as hard and from another seed. In rev-vdW-DF2 that found a state over 0.1 eV lower (3% of a mean formation energy) in 6 of them, by at most 0.8 eV. The larger ones among them had had about 50 to 65 starts on PET-MAD, where later ones have 112."], "first_starts_that_became_something_else_on_PET-MAD": {"CH3C(O)NC* + H*": 1}, "formation_energy_eV": {"reaction": "3 CH4(g) + NH3(g) + H2O(g) → CH3C(O)NCH* + 6.5 H2(g)", "rev-vdW-DF2": 3.36, "r²SCAN+rVV10": 3.64, "optB88-vdW": 3.29, "RPBE": 5.05, "range": "1.76 eV, 46% of their mean size (0.35 eV without RPBE)", "signs": "agree"}, "in_rev-vdW-DF2": {"bonded": "C to 2 Ni; N to 2 Ni; O to 1 Ni", "bonds_to_the_slab_Å": {"C1–Ni(s)": [1.85, 2.02], "N3–Ni(s)": [1.96, 1.98], "O9–Ni(s)": [2.04]}, "own_bonds_Å": {"C1–H2": 1.1, "C1–N3": 1.38, "N3–C4": 1.38, "C4–C5": 1.49, "C5–H6": 1.1, "C5–H7": 1.09, "C5–H8": 1.1, "C4–O9": 1.25}, "bader_charge_e": -0.65, "bader_charges_e": {"C1": 0.13, "H2": 0.06, "N3": -1.15, "C4": 1.25, "C5": 0.02, "H6": 0.04, "H7": 0.05, "H8": 0.04, "O9": -1.1}, "work_function_eV": {"clean": 5.33, "with_it": 4.12}, "d_band_centre_of_the_bonded_atoms_when_clean_eV": -1.46, "moment_of_the_cell_μB": {"clean": 41.45, "with_it": 40.34}, "largest_move_of_a_slab_atom_Å": 0.15, "wavenumbers_cm-1": "49 107 129 146 192 249 256 319 500 537 576 630 708 819 970 1004 1155 1169 1260 1344 1408 1422 1525 2944 2968 3006 3069", "poses_and_their_eV_above_it_on_the_structures_mesh": [["C to 2 Ni; N to 2 Ni; O to 1 Ni", 0.0], ["C to 2 Ni; N to 1 Ni; O to 1 Ni", 0.11], ["C to 3 Ni; H to 1 Ni; O to 1 Ni", 0.33]], "structure_Å": "C1 0.00 0.00 1.49; H2 -0.57 0.32 2.38; N3 1.38 0.03 1.55; C4 2.19 0.59 2.52; C5 1.74 0.63 3.94; H6 1.37 -0.36 4.26; H7 2.57 0.95 4.58; H8 0.91 1.34 4.05; O9 3.29 1.07 2.15; Ni(s) -0.50 -1.06 0.05; Ni(s) 0.79 1.18 0.05; Ni(s) 2.06 -1.03 0.05; Ni(s) 3.39 1.17 0.12"}, "run_times": ["a search for a fragment's poses with the learned potential PET-MAD (73 atoms): 828 s on 16 vCPUs (AMD EPYC).", "relaxations with a learned potential, and not DFT (73 atoms): 28 s on one shared H100.", "rev-vdW-DF2 relaxation of a slab, 6 runs (64 to 73 atoms): 78 to 719 s each on 16 vCPUs (AMD EPYC, Intel Xeon).", "rev-vdW-DF2 single point on a slab, with a search for lower electronic states, 3 runs (64 to 73 atoms): 123 to 598 s each on 16 vCPUs (AMD EPYC, Intel Xeon).", "r²SCAN+rVV10 single point on a slab, with a search for lower electronic states, 2 runs (64 to 73 atoms): 859 to 947 s each on 16 vCPUs (AMD EPYC, Intel Xeon).", "optB88-vdW single point on a slab, with a search for lower electronic states, 2 runs (64 to 73 atoms): 281 to 463 s each on 16 vCPUs (Intel Xeon).", "RPBE single point on a slab, with a search for lower electronic states, 2 runs (64 to 73 atoms): 139 to 187 s each on 16 vCPUs (AMD EPYC, Intel Xeon).", "rev-vdW-DF2 force constants of an adsorbate by finite differences in the DFT code, 2 runs (73 atoms): 1,247 to 1,741 s each on 16 vCPUs (Intel Xeon)."]}